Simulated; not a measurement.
{"formula": "BaAl", "space_group": "P6_3/mmc", "property": "Bader charges", "method": {"name": "r²SCAN+rVV10, with Bader's analysis of the density", "program": "our DFT code", "known_error": "In our tests on over 100 crystals, our DFT code's and VASP's mean charges of an element differed by 0.01 e in the median, and by about 0.3 e at most, in perchlorates, where our DFT code's match a calculation with all the electrons."}, "notes": ["A Bader charge is not an oxidation state: in a salt it's usually smaller, and in an alloy it also counts how the atoms share the space.", "Our own script averages the atoms' charges, and gives any maximum of the density on a bond between two like atoms of a non-metal or metalloid to those atoms.", "Electrons between the atoms, as in an electride, count as an atom's unless the density has a maximum there."], "structure": {"cell": {"a": 4.57, "c": 18.5}, "sites": [["Ba", "4f", "1/3", "2/3", 0.6183], ["Al", "2b", 0, 0, 0.25], ["Al", "2c", "1/3", "2/3", 0.25]], "relaxed_in": "r²SCAN+rVV10", "starting_structure": "a calculated one from the Alexandria database"}, "values": {"mean_charges_e": {"Ba": 0.77, "Al": -0.77}, "mean_basin_volumes_Å3": {"Ba": 51.8, "Al": 31.8}}, "ground_state": {"method": "r²SCAN+rVV10", "program": "our DFT code", "energy_above_hull_meV_per_atom": 28, "magnetic_order": "none"}, "run_times": {"this_property": ["Our DFT code, r²SCAN+rVV10 single point with Bader charges (8 atoms, 363 k-points): 22 s on 4 vCPUs (AMD EPYC)."]}}